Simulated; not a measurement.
{"material": "amorphous Ti₅₅Zr₄₅ oxide", "family": "amorphous high-κ oxides", "design": {"base": "Zr", "second": "Ti", "second_percent": 55, "third": null, "third_percent": 0, "fourth": null, "fourth_percent": 0, "nitrogen": 0}, "nominal_atomic_percent": {"O": 66.67, "Ti": 18.33, "Zr": 15.0}, "method": "One cell of this glass, which learned potentials quenched from the melt and DFT then relaxed. One cell's values scatter about the glass's. Springs kept the hot anions from pairing. So fast a quench leaves more disorder than a real glass has, and the composition may really crystallise or unmix. VASP then calculated the cells in r²SCAN+rVV10 at one k-point, without spin. A cell counts as relaxed if no force is over 0.15 eV/Å. A learned potential proposes how the ions follow a strain or a field, and directions in which it slides are pinned. That can leave one cell's modulus a fifth too high. The moduli are Voigt's averages, an upper bound. Neighbours are counted within 1.32 times the cation's usual distance to its three nearest anions, and their means are over the cations. The mean bond length averages each kind of bond's median. The formation energy is from the elements' crystals and molecules, whose runs had their own cutoff and k-meshes, with no correction. The electrons' responses are plain r²SCAN's. The spectrum is of independent electrons on a finer mesh, with the empty bands raised by HSE06's shift. Tauc's line is fitted where α is 30,000 to 200,000 per cm, and no gap is given where it ends well below the cells' lowest transitions. The index is at 633 nm, from ε∞ in a finite field, with that spectrum's dispersion.", "check_against_measurements": {"summary": "Against measurements on dense films and bulk glasses of oxides and oxynitrides, this method's mean error, and its root-mean-square error in a change, were: density 1% low and 5% (45 cases); Young's modulus 18% low and 21% (29 cases); index 1% high and 3% (34 cases); dielectric constant κ 3% low and 37% (76 cases); Tauc gap 13% low and 23% (31 cases, and 1 with no value). Over amorphous materials of all sorts, they were 1% high and 2% for 50 bond lengths, and 1% high and 13% for 53 coordination numbers. No formation energy or thermal conductivity was compared.", "properties": {"density": {"bar": "met", "least_change_taken_as_resolved": "12%"}, "Young's modulus": {"bar": "missed, with an error in a change of 21% (23% among films), against a bar of 11% and 64% for predicting no change", "least_change_taken_as_resolved": "26%"}, "refractive index": {"bar": "missed, with an error in a change of 4.1% among films, against a bar of 3.5% and 19% for predicting no change", "least_change_taken_as_resolved": "7%"}, "dielectric constant κ": {"bar": "missed, with an error in a change of 37% (45% among films), against a bar of 15% and 90% for predicting no change", "least_change_taken_as_resolved": "57%"}, "Tauc gap": {"bar": "missed, with an error in a change of 23%, against a bar of 9% and 39% for predicting no change", "least_change_taken_as_resolved": "26%"}, "mean bond length": {"bar": "missed, with an error in a change of 2.7% among films, against a bar of 2% and 22% for predicting no change", "least_change_taken_as_resolved": "4%"}, "mean coordination number": {"bar": "missed, with an error in a change of 13% (15% among films), against a bar of 10% and 69% for predicting no change", "least_change_taken_as_resolved": "17%"}}}, "known_limit": "In the comparison with measurements, five of nine films with much La or Zr had a calculated κ of 1.6 to 1.8 times the measured one, though two of LaLuO₃ had a third too little. So a rise in κ that comes from adding either may not be real.", "atoms_in_the_cell": {"O": 68, "Ti": 19, "Zr": 15}, "density_g_per_cm3": 4.795, "youngs_modulus_gpa": 153.225, "mean_coordination": 6.294, "mean_bond_length_angstrom": 2.034, "formation_energy_ev_per_atom": -3.477, "static_dielectric_constant": 27.649, "refractive_index": 2.357, "tauc_gap_ev": 4.196, "bulk_modulus_gpa": 146.884, "shear_modulus_gpa": 57.771, "electronic_dielectric_constant": 5.277, "hse06_gap_between_levels_at_gamma_ev": 4.314, "failures": [], "structure_from_the_learned_potential": {"cubic_cell_side_angstrom": 10.531, "positions_angstrom": {"O": [[5.55, 4.561, 0.231], [7.598, 4.859, 9.3], [6.12, 9.292, 5.123], [5.955, 5.873, 7.625], [8.091, 0.336, 0.462], [8.196, 2.484, 3.852], [6.104, 2.193, 9.89], [5.883, 1.066, 1.883], [3.017, 3.423, 0.291], [0.515, 6.704, 5.416], [2.197, 1.398, 2.52], [7.102, 7.991, 7.141], [0.611, 0.695, 5.195], [7.275, 7.241, 4.364], [5.753, 0.013, 7.746], [0.012, 10.186, 10.086], [5.424, 8.408, 1.856], [1.718, 5.963, 7.674], [9.223, 2.57, 9.349], [3.801, 5.02, 8.76], [3.093, 7.541, 3.447], [2.695, 5.241, 5.25], [0.179, 4.167, 6.173], [0.999, 6.509, 2.793], [9.381, 5.248, 3.483], [2.828, 9.45, 1.032], [2.965, 0.094, 8.835], [3.381, 0.471, 6.318], [8.452, 5.728, 6.707], [0.456, 3.094, 3.477], [8.522, 0.074, 7.914], [6.422, 7.247, 10.271], [8.73, 9.751, 5.655], [9.875, 8.25, 3.764], [3.733, 6.327, 0.761], [1.622, 6.981, 10.058], [0.762, 9.293, 7.571], [6.15, 1.542, 5.605], [9.726, 7.263, 8.035], [7.086, 3.136, 7.464], [0.322, 8.399, 1.203], [4.938, 6.454, 5.332], [1.183, 1.687, 0.291], [8.057, 8.318, 1.977], [4.229, 2.262, 8.295], [2.678, 4.231, 2.881], [7.626, 10.421, 3.291], [6.797, 4.459, 5.003], [3.605, 8.026, 7.57], [7.803, 5.612, 1.486], [0.288, 1.214, 8.041], [5.644, 9.876, 10.419], [0.582, 4.285, 0.78], [4.621, 3.927, 6.401], [10.331, 4.696, 8.71], [2.283, 8.994, 5.456], [9.529, 6.463, 0.005], [1.429, 9.594, 3.231], [5.543, 3.457, 2.866], [8.395, 8.629, 9.691], [9.874, 0.878, 2.543], [1.702, 3.15, 8.445], [3.908, 1.141, 0.313], [9.244, 2.032, 6.137], [3.623, 2.356, 4.704], [5.446, 5.958, 2.909], [4.205, 10.007, 3.393], [8.078, 3.056, 1.411]], "Ti": [[4.494, 2.018, 6.324], [9.159, 0.737, 9.469], [7.758, 1.203, 2.1], [4.545, 10.13, 1.526], [6.923, 6.187, 5.921], [5.109, 0.739, 9.24], [2.446, 1.763, 9.508], [1.737, 3.118, 1.737], [7.155, 8.862, 0.46], [5.49, 6.217, 1.055], [7.476, 2.738, 5.814], [10.503, 5.922, 6.999], [1.324, 8.05, 4.249], [8.204, 8.881, 4.051], [10.152, 0.064, 6.747], [6.979, 9.703, 6.637], [10.434, 3.054, 7.733], [9.958, 1.806, 4.16], [2.658, 9.493, 7.325]], "Zr": [[1.917, 4.981, 9.567], [9.041, 4.336, 0.017], [0.873, 10.501, 1.479], [5.067, 7.98, 3.871], [4.376, 4.447, 4.305], [3.7, 6.048, 7.013], [2.324, 7.532, 1.465], [0.018, 8.178, 9.628], [7.775, 6.789, 8.697], [7.535, 4.373, 3.008], [9.491, 6.857, 2.094], [2.665, 0.425, 4.344], [5.007, 2.776, 1.046], [5.702, 4.02, 8.633], [0.951, 4.944, 4.225]]}}, "structure_relaxed_by_dft": {"cubic_cell_side_angstrom": 10.524, "positions_angstrom": {"O": [[5.538, 4.568, 0.244], [7.59, 4.817, 9.299], [6.167, 9.258, 5.115], [5.983, 5.858, 7.607], [7.953, 0.275, 0.554], [8.187, 2.482, 3.844], [6.079, 2.164, 9.877], [5.826, 1.041, 1.929], [3.049, 3.452, 0.336], [0.519, 6.688, 5.416], [2.19, 1.402, 2.527], [7.135, 7.976, 7.142], [0.612, 0.66, 5.148], [7.277, 7.186, 4.346], [5.842, 0.023, 7.768], [10.434, 10.295, 10.07], [5.335, 8.365, 1.817], [1.738, 5.986, 7.703], [9.306, 2.496, 9.36], [3.848, 5.04, 8.768], [3.079, 7.517, 3.46], [2.695, 5.228, 5.267], [0.226, 4.161, 6.183], [0.98, 6.522, 2.77], [9.389, 5.236, 3.474], [2.784, 9.483, 1.002], [3.018, 0.064, 8.813], [3.442, 0.436, 6.297], [8.476, 5.697, 6.704], [0.457, 3.076, 3.518], [8.604, 0.094, 7.904], [6.388, 7.201, 10.257], [8.778, 9.712, 5.669], [9.856, 8.22, 3.754], [3.585, 6.238, 0.734], [1.574, 7.062, 10.05], [0.782, 9.307, 7.633], [6.168, 1.541, 5.568], [9.719, 7.286, 8.011], [7.076, 3.088, 7.462], [0.279, 8.446, 1.179], [4.949, 6.434, 5.311], [1.234, 1.706, 0.267], [7.992, 8.297, 1.991], [4.205, 2.252, 8.271], [2.667, 4.234, 2.906], [7.674, 10.428, 3.35], [6.809, 4.445, 4.998], [3.67, 8.016, 7.53], [7.836, 5.593, 1.473], [0.609, 1.298, 7.882], [5.576, 9.848, 10.418], [0.596, 4.3, 0.793], [4.625, 3.929, 6.404], [10.296, 4.709, 8.702], [2.239, 8.996, 5.469], [9.492, 6.48, 10.49], [1.424, 9.558, 3.198], [5.546, 3.451, 2.857], [8.337, 8.651, 9.688], [9.856, 0.914, 2.494], [1.735, 3.284, 8.511], [3.886, 1.147, 0.301], [9.266, 2.019, 6.133], [3.62, 2.351, 4.707], [5.409, 5.954, 2.865], [4.182, 9.972, 3.392], [8.038, 3.033, 1.39]], "Ti": [[4.516, 2.022, 6.299], [8.955, 0.718, 9.573], [7.686, 1.22, 2.171], [4.487, 10.143, 1.508], [6.94, 6.157, 5.918], [5.055, 0.706, 9.212], [2.404, 1.764, 9.404], [1.756, 3.124, 1.712], [7.084, 8.824, 0.482], [5.375, 6.218, 1.023], [7.499, 2.726, 5.813], [10.504, 5.929, 7.025], [1.301, 8.038, 4.248], [8.194, 8.849, 4.082], [10.216, 0.096, 6.78], [7.039, 9.682, 6.633], [10.5, 3.076, 7.732], [9.954, 1.778, 4.15], [2.698, 9.465, 7.304]], "Zr": [[2.005, 5.076, 9.637], [9.055, 4.328, 0.003], [0.855, 0.004, 1.467], [5.058, 7.957, 3.86], [4.361, 4.441, 4.283], [3.702, 6.019, 6.99], [2.278, 7.576, 1.473], [10.496, 8.25, 9.598], [7.773, 6.765, 8.705], [7.536, 4.37, 2.996], [9.465, 6.853, 2.08], [2.657, 0.413, 4.343], [5.002, 2.764, 1.039], [5.705, 4.007, 8.63], [0.953, 4.938, 4.223]]}}, "run_times": ["melt and quench on the learned potential PET-MAD-S 1.6 (with VASP's single points, to correct its pressure), 6 runs (99 to 102 atoms): 6,409 to 12,103 s each on 4 vCPUs (AMD EPYC).", "r²SCAN+rVV10 relaxation in VASP, 6 runs (99 to 102 atoms): 828 to 2,862 s each on 16 vCPUs (AMD EPYC, Intel Xeon).", "r²SCAN response to a field in VASP, 4 runs (99 to 102 atoms): 1,087 to 2,341 s each on 16 vCPUs (AMD EPYC, Intel Xeon).", "r²SCAN+rVV10 force constants in VASP, 4 runs (99 to 102 atoms): 510 to 1,235 s each on 16 vCPUs (AMD EPYC, Intel Xeon).", "r²SCAN+rVV10 elastic constants in VASP, 6 runs (99 to 102 atoms): 1,391 to 4,184 s each on 16 vCPUs (AMD EPYC).", "HSE06 levels in VASP, 4 runs (99 to 102 atoms): 283 to 403 s each on 16 vCPUs (AMD EPYC, Intel Xeon).", "r²SCAN optical spectrum in VASP, 4 runs (99 to 102 atoms): 512 to 1,194 s each on 16 vCPUs (AMD EPYC, Intel Xeon)."]}